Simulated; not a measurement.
{"formula": "Sc2PdZn6", "space_group": "C2/m", "property": "relaxed structure and formation energy", "method": {"name": "r²SCAN", "program": "dft", "known_error": "On alloys and other crystals with few anions or none in our tests, it missed measured formation enthalpies by 0.05 eV per atom and volumes by 1.5% on average. Its competing phases and elements may have used any of our builds. Put on one zero, their energies agreed within 0.13 meV per atom in nine of ten, but about one magnetic run in fifty ended in another state."}, "notes": ["A learned potential took the relaxation's first steps, and DFT finished it. No distortion of lower symmetry was looked for, except any that an order of spins or orbitals brings, so the crystal may be unstable against one.", "The hull is built from a list of measured and predicted phases of these elements, in the same method. Most of those were relaxed by a learned potential and then loosely by DFT, which in a few left the potential's cell as it was.", "In our tests the cohesive energies of 22 transition metals missed by 0.4 eV per atom on average, and a compound carries its elements' errors in proportion.", "The states at the Fermi level are averaged over about 0.1 eV.", "A label such as Zn1 counts that element's sites, in the structure's order.", "The formation energy is relative to hcp Sc (ferromagnetic in r²SCAN, unlike the real metal; the moments lower that metal by about 40 meV per Sc atom), fcc Pd (ferromagnetic in r²SCAN, unlike the real metal; the moments lower that metal by about 10 meV per Pd atom) and hcp Zn.", "Our list of phases has no other structure of this formula, so none was compared."], "structure": {"cell": {"a": 9.015, "b": 5.593, "c": 5.8, "beta": 95.77}, "sites": [["Sc", "4i", 0.3361, 0, 0.1324], ["Pd", "2a", 0, 0, 0], ["Zn", "4i", 0.1607, 0, 0.6802], ["Zn", "8j", 0.1001, 0.2717, 0.3411]], "relaxed_in": "r²SCAN", "before_relaxation": {"source": "a calculated one from the Alexandria database", "space_group": "C2/m", "cell": {"a": 9.083, "b": 5.584, "c": 5.98, "beta": 96.74}, "sites": [["Sc", "4i", 0.3372, 0, 0.1287], ["Pd", "2a", 0, 0, 0], ["Zn", "4i", 0.1595, 0, 0.6882], ["Zn", "8j", 0.1018, 0.2678, 0.3448]]}}, "values": {"formation_energy_eV_per_atom": -0.381, "energy_above_hull_meV_per_atom": 57, "cohesive_energy_eV_per_atom": 2.71, "band_gap_eV": 0.0, "states_at_fermi_level_per_eV_per_atom": 0.44, "unenhanced_sommerfeld_coefficient_mJ_per_K2_per_mol_of_atoms": 1.04, "density_g_per_cm3": 6.72, "volume_Å3_per_atom": 16.16, "magnetic_order": "none", "dimensions_of_bonding": 3, "is_polar": false, "nearest_neighbours_Å": {"Pd–Zn": 2.47, "Zn–Zn": 2.5, "Sc–Zn": 2.86}, "neighbours": {"Sc": "11 Zn at 2.86 to 3.31 Å, 3 Pd (1 at 3.05 and 2 at 3.29 Å) and 3 Sc (1 at 3.47 and 2 at 3.48 Å)", "Pd": "6 Zn (2 at 2.47 and 4 at 2.58 Å) and 6 Sc (2 at 3.05 and 4 at 3.29 Å) [icosahedron]", "Zn1": "1 Pd at 2.47 Å, 6 Zn (2 at 2.50, 2 at 2.52 and 2 at 2.79 Å) and 3 Sc (1 at 2.92 and 2 at 3.00 Å)", "Zn2": "7 Zn at 2.50 to 3.12 Å, 1 Pd at 2.58 Å and 4 Sc at 2.86 to 3.31 Å"}, "lowest_mixture_of_other_formulas": [{"formula": "ScZn3", "space_group": "Pnma", "share_of_atoms": 0.622, "formation_energy_eV_per_atom": -0.359, "structure_is_by_analogy": true}, {"formula": "ScPdZn", "space_group": "Cmcm", "share_of_atoms": 0.2, "formation_energy_eV_per_atom": -0.739, "structure_is_from": "the Materials Project"}, {"formula": "PdZn3", "space_group": "I4/mmm", "share_of_atoms": 0.178, "formation_energy_eV_per_atom": -0.376, "structure_is_from": "the Materials Project"}], "energy_above_that_mixture_meV_per_atom": 57}, "notes_on_the_results": {"notes": ["No lower state came from starting with parallel or opposed spins."]}, "run_times": {"relaxation_and_ground_state": ["The learned potential PET-MAD, first guess at the structure, which DFT may not use (9 atoms): 11 s on 4 vCPUs (AMD EPYC).", "r²SCAN single point, 5 runs (9 atoms): from 13 s (240 k-points, light settings) to 15 s (288 k-points, light settings) on 4 vCPUs (AMD EPYC), summing to 70 s.", "r²SCAN single point, 9 runs: from 8 s (9 atoms, 245 k-points, spin-polarised, light settings) to 16 s (18 atoms, 120 k-points, spin-polarised, light settings) on 16 vCPUs (AMD EPYC), summing to 1.9 min.", "r²SCAN relaxation (9 atoms, 245 k-points, 6 steps): 16 s on 16 vCPUs (AMD EPYC).", "r²SCAN single point with band energies (9 atoms, 360 k-points, bands at 447 k-points): 21 s on 16 vCPUs (AMD EPYC).", "Together these used 45 vCPU-minutes."]}}